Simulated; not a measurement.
{"film": "amorphous In–Ga–Zn oxide (In:Ga:Zn = 4:2:3)", "defect": "one added H", "series": "Added H atoms in amorphous In–Ga–Zn oxide (In:Ga:Zn = 4:2:3), from site to site", "method": "Plane-wave PAW DFT in our DFT code, at the one k-point (¼, ¼, ¼) and at the film's own fixed lattice. r²SCAN found the structures, with the middle of a smooth cutoff at 330 eV in the searches and then at 540 eV. HSE06, DD-PBE0 and HISS are single points at those structures, at 510 eV. DD-PBE0 has 1/ε∞ = 0.267 of exact exchange, by the film's calculated ε∞, and HISS is a double range-separated hybrid. An even number of electrons was relaxed without spin, and then tested for a lower magnetic state in r²SCAN, but in the hybrids only at saddles with a narrow gap. \"HSE06, relaxed\" is no single point, but has each structure converged again in HSE06. At each charge DFT relaxed starting structures about the site, and for a full shell that stayed there a learned potential proposed more. The lowest form at the site was taken, which needn't be the lowest in the cell. Where hops were searched, it then settled, step by step, into any lower minimum that it reaches with its electrons kept, either over less than 0.2 eV or, if that minimum is no hop away, by a way no higher than its lowest hop. Values are for the settled form unless they say otherwise. H was searched throughout one sphere, of radius 3.5 Å about an O, so its forms lie at different places. At +1 it's a hydroxyl. At −1 it was searched as H⁻ on metal, and separately as a hydroxyl beside two electrons that metals trap within 4.2 Å of the H, and a level takes the lower of those in each method unless it says otherwise. That second search mostly began by drawing two metals together as the O between them made way. It had no learned potential, hops or settling, so how fast its form arises is unknown, and charge 0 wasn't started from it. A formation energy has the Fermi level at the conduction edge, counts O from ½O₂ and H from ½H₂ at rest, and has Kumagai and Oba's correction for a charge's images. A level (q/q′) is the Fermi level at which those charges tie. Levels are counted from the same method's conduction edge in the perfect cell, with its atoms at rest, so a negative one is in the gap and a positive one in the band. That edge is at Γ, from a 2×2×2 mesh. Electrons that spread over more than a quarter of the atoms are the band's, and give no value. Atoms' shares and charges, lengths and harmonic wavenumbers are r²SCAN's. A free energy adds the ideal gas and three modes for each atom that comes or goes, and no other change in the film's vibrations or edges. To see whether the glass itself had relaxed, each full shell's form was undone, with any missing O put back in the best of up to 25 holes. A form one hop away wasn't, and may include such a gain. It's the end of one of the lowest few hops, and others may end lower. In, Ga and Zn count as bonded to O within 2.65, 2.35 and 2.5 Å, and to H within 2.45, 2.2 and 2.25. A bond to O is broken or made if it passes that by 0.15 Å on both sides. Coordinates are in Å from the O, the vacant site, the H or the middle of two H.", "film's_making": "The film is modelled by 6 cubic, periodic and stoichiometric cells of 168 atoms, with no surface and no hydrogen of their own. A learned potential cooled each from a melt, at 10 K/ps from 1,900 to 700 K, at no pressure. 2 more of this film's cells were dropped for beginning to crystallise. r²SCAN relaxed the cells to zero pressure, though a cube keeps a shear stress of about 1 GPa, and aged them: it put a vacancy (neutral, and +2) or a proton at each O, or a hydride beside each metal atom, relaxed, undid that and relaxed again, and kept any form that was over 0.04 eV lower with no O–O or metal–metal bond. A wider search can still find lower ones. A sputtered or ALD film isn't made so, and its structure may differ.", "known_errors": "At 34 sites r²SCAN's search was repeated with twice the effort and another seed. Of their 60 forms, 49 kept their energy within 0.05 eV. Seven came out lower, by up to 0.4 eV (about 30% of r²SCAN's gap), and four higher, by up to 0.75. Forms in five compositions were relaxed again in cells eight times as large, in r²SCAN at the lower cutoff and with no new search. Some bare vacancies then gave their electrons to the band, and fell by 0.4 to 1.5 eV (30% of r²SCAN's gap or more), so the small cell can hold forms that a film wouldn't. They were all three neutral ones whose filled level lay within 0.3 eV of the conduction edge, three of 13 from there to 0.7, and seven of nine at +1 within 0.6, but none of 13 deeper forms. With electrons kept at the defect, 39 levels moved by 0.05 eV (root mean square; 4% of that gap), and 81 formation energies by 0.06, but 20 others, in which more than five atoms move over 0.5 Å, by 0.18 (15%). At the same structures, 16 r²SCAN levels differed in VASP by 0.04 eV, and 40 formation energies by 0.07 (root mean squares; 3 and 5% of the gap). From each method's conduction edge, 29 levels lay on average 0.57 eV higher in r²SCAN than in the RPA with G₀W₀'s edge, and 0.40 higher in HSE06 (19 and 14% of G₀W₀'s gap). DD-PBE0's and HISS's differed from the RPA's by 2 and 5% of it (root mean squares), though their gaps are 17% wider. Those tests were made before the hydroxyl was searched at −1. With about twice the starts its energy stayed within 0.05 eV at 17 of 24 sites, fell at six, by up to 0.3 eV (about 25% of r²SCAN's gap), and rose at one, by 0.4. A site then also starts from the whole cell's other minima, which lowered about one in eight, by a median of 0.3 eV and up to 1.2. Others may be missed by as much. In cells eight times as large, 20 forms with two electrons trapped beside one H were relaxed again too. Five of the nine whose filled level lay over r²SCAN's conduction edge or within 0.3 eV of it gave them to the band, but none of 11 deeper ones. With their electrons kept, their levels moved by 0.05 eV (root mean square; 3% of r²SCAN's gap). With the hydroxyl, 13 r²SCAN levels differed in VASP by 0.02 eV (2% of the gap), and 11 lay on average 0.57 eV over the RPA's, HSE06's 0.36 over, DD-PBE0's 0.04 under and HISS's 0.06 over (19, 12, 1 and 2% of G₀W₀'s gap). The correction for images puts its whole charge at the H, which by a model of two point charges lowers its level by about 0.02 eV.", "lab_check": "We found no measured thermodynamic level or formation energy of this defect in an amorphous film, so those and their trends with composition are unchecked. r²SCAN and HSE06 make H a shallow donor in crystalline ZnO, In₂O₃ and β-Ga₂O₃, as H or muonium is observed to be, while DD-PBE0 and HISS put its (+1/−1) level 0.3 eV under β-Ga₂O₃'s conduction edge. In dense amorphous InGaZnO₄ each method makes the lowest H⁺ stabler than the lowest H⁻ up to the conduction edge, in all eight cells, and in HSE06 no neutral atom was stable at any of 58 sites, as measured carriers and muons imply. A hydroxyl beside two trapped electrons, which was searched after that check, is stabler than the cell's lowest H⁺ at the edge in one of them in DD-PBE0 and HISS, and in none in r²SCAN or HSE06. With no bar set, H⁻'s filled level there (at the 50 or so sites where it stood out from the valence band) was on average 27% shallower in HSE06 than a measured state that grows with H but may be OH's, and 3 to 6% deeper in HISS and DD-PBE0. Five of hydrogen's harmonic wavenumbers in crystalline ZnO and In₂O₃ were 5.3% from measured ones in r²SCAN (root mean square, with the stretches' anharmonicity taken out), which just misses our bar of 5%. HSE06's gap of amorphous InGaZnO₄ is 21% under measured ones, and DD-PBE0's and HISS's are 8 to 9% over.", "cell": {"atoms": "In32 Ga16 Zn24 O96", "side_Å": 12.93, "film's_density_g/cm³": 6.04}, "site": "cell 2, site 113, an O that was chosen at random, apart from its cell's others", "cell's_gap_eV": {"r²SCAN": 1.25, "HSE06": 2.36, "DD-PBE0": 3.23, "HISS": 3.31, "HSE06, relaxed": 2.39}, "calculated_static_permittivity_in_the_correction": 13.1, "charges": [{"charge": "+1", "starting_structures": "58, of which 16 went to another place or bonding", "hydrogen_is": "a hydroxyl", "hydrogen": [{"nearest_O_Å": 0.995, "next_O_Å": 1.82, "between_those_O_Å": 2.82, "nearest_O's_metals": "In at 2.23 Å (5 O), In at 2.26 Å (6 O), In at 2.31 Å (5 O)", "Bader_charge_e": 0.61}], "from_the_chosen_site_Å": 2.49, "film's_change": {"furthest_move": "O by 0.45 Å"}, "atoms_within_3.5_Å_xyz": "H 0.00 0.00 0.00; O -0.09 0.91 -0.40; O 0.15 -1.69 0.67; O -1.94 -1.14 -1.15; In 1.77 1.82 0.42; In -2.37 0.82 -0.79; O 1.31 0.80 2.17; In 0.65 0.74 -2.52; O 1.45 -1.26 -1.96; Ga 0.80 -2.54 -0.84; In 1.71 -1.26 2.09; In -1.96 -2.28 0.62; O 2.49 1.29 -1.51; O 3.16 -0.99 0.56; O -1.46 1.76 -2.56", "H's_wavenumbers_cm⁻¹": [3156, 1147, 977], "formation_energy_eV": {"r²SCAN": -1.21, "HSE06": -1.02, "DD-PBE0": -0.66, "HISS": -0.65, "HSE06, relaxed": -0.98}, "of_which_the_images'_correction_in_r²SCAN_eV": 0.12, "to_add_for_a_free_energy_eV": {"for its H, against 0.05 bar of H₂": {"100 °C": 0.45, "250 °C": 0.57}}}, {"charge": "0", "searched_without": "any start from the hydroxyl beside trapped electrons, which with one electron may be a form too, and the lowest", "starting_structures": "2, of which 2 gave electrons to the conduction band", "no_form": "r²SCAN found none here, and the hybrids weren't tried."}, {"charge": "−1", "searched_as": "H⁻ on metal", "starting_structures": "45, of which 16 gave electrons to the conduction band and 5 went to another place or bonding", "hydrogen_is": "H on metal", "hydrogen": [{"nearest_O_Å": 2.445, "its_metals": "In at 1.86 Å (5 O), In at 2.12 Å (5 O)", "Bader_charge_e": -0.46}], "from_the_chosen_site_Å": 2.54, "film's_change": {"furthest_move": "O by 0.64 Å", "move_over_0.5_Å": "2 O", "bonds_broken": "1 In–O", "bonds_made": "1 Ga–O"}, "atoms_within_3.5_Å_xyz": "H 0.00 0.00 0.00; In 0.04 -1.80 -0.46; In -0.18 1.03 -1.84; O -1.13 2.13 -0.40; O 0.25 -0.90 -2.46; O -0.20 -2.15 1.66; O 2.20 -1.73 -0.46; In 0.52 -0.63 2.84; O -2.20 -1.86 -0.74; O 0.51 1.47 2.61; O 1.89 1.66 -1.80; Zn 0.06 3.32 0.38", "H's_wavenumbers_cm⁻¹": [1414, 871, 579], "highest_filled_Kohn–Sham_level_with_over_8%_on_H,_where_near_or_over_the_valence_edge_eV": {"r²SCAN": -0.7, "HSE06": -1.52, "DD-PBE0": -2.35, "HISS": -2.26, "HSE06, relaxed": -1.61}, "formation_energy_eV": {"r²SCAN": 1.66, "HSE06": 1.54, "DD-PBE0": 1.17, "HISS": 1.21, "HSE06, relaxed": 1.5}, "of_which_the_images'_correction_in_r²SCAN_eV": 0.11, "to_add_for_a_free_energy_eV": {"for its H, against 0.05 bar of H₂": {"100 °C": 0.29}}}, {"charge": "−1", "searched_as": "a hydroxyl beside two trapped electrons", "starting_structures": "101, of which 60 gave electrons to the conduction band, 8 trapped their charge elsewhere in the film and 5 went to another place or bonding", "hydrogen_is": "a hydroxyl", "hydrogen": [{"nearest_O_Å": 0.974, "next_O_Å": 2.12, "between_those_O_Å": 2.92, "nearest_O's_metals": "In at 2.14 Å (5 O), In at 2.22 Å (6 O)", "Bader_charge_e": 0.6}], "trapped_electrons": {"of_the_highest_filled_level": "In with 4 O has 20% (and gains 0.67 e), In with 4 O has 14% (and gains 0.45 e)", "closest_of_those_metals": "In–In at 2.75 Å, against 3.83 in the perfect film"}, "from_the_chosen_site_Å": 2.35, "film's_change": {"furthest_move": "In by 1.36 Å", "move_over_0.5_Å": "1 In and 4 O", "bonds_broken": "4 In–O", "bonds_made": "2 In–O and 1 Zn–O"}, "atoms_within_3.5_Å_xyz": "H 0.00 0.00 0.00; O 0.45 0.81 -0.30; O -1.35 -1.44 -0.79; In 1.26 0.20 -2.28; O 0.69 -2.32 1.06; In 2.30 1.24 0.70; O -2.59 0.79 1.30; In -2.97 -0.16 -0.50; O 1.80 0.21 2.44; Zn -1.31 2.09 1.79; O 2.01 -1.81 -1.61; In -1.41 -2.75 0.91; O -0.38 1.38 -2.93; Ga 1.35 -3.06 -0.47; O 3.12 0.69 -1.20; In -1.06 2.88 -1.67", "H's_wavenumbers_cm⁻¹": [3598, 827, 719], "trapped_electrons'_Kohn–Sham_level_eV": {"r²SCAN": -0.31, "HSE06": -0.91, "DD-PBE0": -1.69, "HISS": -1.45, "HSE06, relaxed": -1.01}, "formation_energy_eV": {"r²SCAN": 0.9, "HSE06": 0.67, "DD-PBE0": 0.31, "HISS": 0.47, "HSE06, relaxed": 0.63}, "of_which_the_images'_correction_in_r²SCAN_eV": 0.1, "to_add_for_a_free_energy_eV": {"for its H, against 0.05 bar of H₂": {"100 °C": 0.43}}, "relaxed_at_+1,_in_r²SCAN_at_the_lower_cutoff": {"over_the_form_given_at_+1_eV": 0.0, "film's_furthest_atom_from_its_first_place_Å": 0.45}}], "level_(+1/−1)_from_the_conduction_edge_eV": {"r²SCAN": 1.05, "HSE06": 0.84, "DD-PBE0": 0.49, "HISS": 0.56, "HSE06, relaxed": 0.81}, "that_level_with_each_form_at_−1_eV": {"searched as H⁻ on metal": {"r²SCAN": 1.43, "HSE06": 1.28, "DD-PBE0": 0.92, "HISS": 0.93, "HSE06, relaxed": 1.24}, "searched as a hydroxyl beside two trapped electrons": {"r²SCAN": 1.05, "HSE06": 0.84, "DD-PBE0": 0.49, "HISS": 0.56, "HSE06, relaxed": 0.81}}, "stable_charge_at_the_conduction_edge,_before_any_hop": {"r²SCAN": "+1", "HSE06": "+1", "DD-PBE0": "+1", "HISS": "+1", "HSE06, relaxed": "+1"}, "those_methods_agree_on_it": true, "note_on_the_runs": "A run of rough relaxations has up to four, with the time of all and the steps of the longest.", "run_times": ["rough r²SCAN relaxations of a search, in our DFT code, 32 runs (168 to 169 atoms): 37 to 442 s each on 8 vCPUs (AMD EPYC).", "relaxations with a learned potential, and not DFT, 2 runs (169 atoms): 8 to 9 s each on one shared H100.", "r²SCAN relaxation and single point, in our DFT code, 4 runs (168 to 169 atoms): 190 to 640 s each on 8 vCPUs (AMD EPYC, Intel Xeon).", "single points in HSE06, DD-PBE0, HISS, with the search for lower states, in our DFT code, 3 runs (168 to 169 atoms): 38 to 45 s each on one H200.", "HSE06 relaxation and single point, in our DFT code, 3 runs (168 to 169 atoms): 23 to 32 s each on one H200.", "r²SCAN force constants by finite differences, in our DFT code, 3 runs (169 atoms): 234 to 917 s each on 8 vCPUs (AMD EPYC, Intel Xeon).", "the molecule H₂ in each method, in our DFT code (2 atoms): 179 s on 8 vCPUs (AMD EPYC).", "rough r²SCAN relaxations of a search, in our DFT code, 28 runs (168 to 169 atoms): 109 to 3,211 s each on 4 vCPUs (AMD EPYC, Intel Xeon).", "single points in HSE06, DD-PBE0, HISS, with the search for lower states, in our DFT code (169 atoms): 88 s on one H100.", "HSE06 relaxation and single point, in our DFT code (169 atoms): 27 s on one H100.", "single points in r²SCAN, HSE06, DD-PBE0, HISS, with the search for lower states, in our DFT code (168 atoms): 125 s on one H200.", "single points in HSE06, with the search for lower states, in our DFT code (168 atoms): 36 s on one H200."]}